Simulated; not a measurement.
{"formula": "CrFeCoGe", "space_group": "Imm2", "property": "surface energy and work function", "of": {"face": "(1 0 1)", "terminations": ["Cr, with Co at 0.82 Å beneath it as cut", "Fe, with Ge at 0.80 Å beneath it as cut"]}, "method": {"name": "r²SCAN on a slab", "program": "dft", "known_error": "In our r²SCAN tests on four faces of Fe and Ni, work functions were 0.25 to 1.0 eV too low, and Fe's mean surface energy matched measurement; other magnets' are untested."}, "notes": ["Those differ slightly, which adds to the error of any difference between the runs, and can by itself fail a check.", "The surface stress is rough: in our test on one face of a metal, it went from 0.8 to 1.9 N/m with the mesh and the thickness.", "The moments are sizes, for each element's outermost atoms, however deep those lie. Each is within a sphere whose radius is about 0.4 of its atom's shortest bond, so a change in that bond at the face changes the value by that alone.", "The cut breaks 21.0 Cr–Fe (2.44 to 2.54 Å), 14.0 Cr–Ge (2.78 Å), 14.0 Fe–Co (2.78 Å), 7.0 Co–Ge (2.51 Å), 7.0 Cr–Co (2.49 Å) and 7.0 Fe–Ge (2.51 Å) bonds per nm², for the two new faces together.", "The slab's two sides differ, so its energy and stress are their means, and any pair of numbers is in the order of the terminations.", "The slab is bare and stoichiometric. A learned potential (PET-OMat) chose its cut and starting positions, from which r²SCAN relaxed it, with its middle held. A reconstruction may have been missed, and no other thickness was tried.", "The remaining notes are on the crystal's structure and ground state.", "r²SCAN puts the magnetic metals Cr, Fe and Co too low in energy beside many of their compounds, so one that has been made can seem unstable, most of all where that element is among its competing phases.", "r²SCAN can give a metal moments that are too large, or that the real one lacks, and can choose the wrong order."], "caution": "Some of these results are doubtful; see the notes after them.", "structure": {"cell": {"a": 3.927, "b": 3.932, "c": 6.109}, "sites": [["Cr", "2a", 0, 0, 0], ["Fe", "2b", 0, 0.5, 0.2629], ["Co", "2b", 0, 0.5, 0.7514], ["Ge", "2a", 0, 0, 0.5062]], "relaxed_in": "r²SCAN", "starting_structure": "a calculated one from the Materials Cloud three-dimensional crystals database, as copied in the data set Massive Atomic Diversity", "slab": {"atoms": 32, "thickness_A": 13.2, "surface_cell": {"a": 3.93, "b": 7.26, "gamma": 90.0}}}, "values": {"mean_surface_energy_J_per_m2": 2.01, "work_function_eV": [3.54, 3.22], "mean_tensile_surface_stress_averaged_over_directions_N_per_m": 1.3, "outer_atoms_move_out_from_slab_middle_A": [{"Cr": 0.14}, {"Fe": -0.19}], "moment_within_spheres_of_topmost_atoms_μB": [{"Cr": 3.56, "Co": 1.04, "Fe": 2.1}, {"Cr": 2.18, "Co": 0.81, "Fe": 2.63}], "their_moment_within_spheres_in_the_crystal_μB": [{"Cr": 2.34, "Co": 1.16, "Fe": 1.6}, {"Cr": 2.34, "Co": 1.16, "Fe": 1.6}]}, "ground_state": {"method": "r²SCAN", "program": "dft", "energy_above_hull_meV_per_atom": 166, "magnetic_order": "antiferromagnetic"}, "notes_on_the_results": {"notes": ["The slab was started in the crystal's magnetic order, and no other was tried, but the spins of some Co atoms near a face turned over.", "Another cut of this face gives 2.0 J/m², as the mean of its two sides.", "The remaining notes are on the crystal's structure and ground state.", "The crystal's relaxation began in space group F-43m with 4 atoms in the primitive cell, and didn't keep that symmetry.", "Against the structure on which the magnetic orders were first compared, the lowest one's relaxation strains the crystal by up to 7.4% and shifts atoms by up to 0.04 Å."]}, "run_times": {"this_property": ["The learned potential PET-OMat, first guess at the structure, which DFT may not use (8 atoms): 9 s on 4 vCPUs (AMD EPYC).", "The learned potential PET-OMat, screening and relaxations of candidate slabs, 4 runs (at most 96 atoms): from 23 s (1 face) to 1.7 min (13 faces) on 16 vCPUs, summing to 3.7 min.", "r²SCAN relaxation in a fixed cell, 3 runs (spin-polarised, cell with vacuum): from 2.5 min (32 atoms, 50 k-points, 6 steps) to 6.1 min (32 atoms, 50 k-points, 8 steps) on 16 vCPUs (AMD EPYC), summing to 11 min.", "r²SCAN single point, 8 runs (spin-polarised): from 27 s (8 atoms, 2,142 k-points) to 4.1 min (32 atoms, 112 k-points, cell with vacuum) on 16 vCPUs (AMD EPYC), summing to 19 min.", "r²SCAN relaxation in a fixed cell, with its SCF unconverged, 3 runs (spin-polarised, cell with vacuum): from 21 min (32 atoms, 50 k-points) to 2.6 h (64 atoms, 25 k-points) on 16 vCPUs (AMD EPYC), summing to 4.5 h.", "r²SCAN relaxation in a fixed cell, out of memory (64 atoms, 25 k-points, spin-polarised, cell with vacuum): 9 s on 32 vCPUs (AMD EPYC).", "r²SCAN relaxation in a fixed cell (32 atoms, 50 k-points, spin-polarised, cell with vacuum, 6 steps): 65 min on 32 vCPUs (AMD EPYC).", "r²SCAN relaxation in a fixed cell (32 atoms, 50 k-points, spin-polarised, cell with vacuum, 10 steps): 54 min on 16 vCPUs (AMD EPYC).", "Together these used 130 vCPU-hours.", "These runs were for 6 cuts of its faces together."]}}